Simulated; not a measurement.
{"formula": "Cr2N", "space_group": "P-31m", "property": "surface energy and work function", "of": {"face": "(1 0 -1 0)", "termination": "half a plane of Cr2N, with Cr2N at 1.41 Å and Cr2N at 2.77 Å beneath it as cut"}, "method": {"name": "r²SCAN on a slab", "program": "dft", "known_error": "In our r²SCAN tests on four faces of Fe and Ni, work functions were 0.25 to 1.0 eV too low, and Fe's mean surface energy matched measurement; other magnets' are untested."}, "notes": ["The slab was started in the crystal's magnetic order, and no other was tried at the face.", "The surface stress is rough: in our test on one face of a metal, it went from 0.8 to 1.9 N/m with the mesh and the thickness.", "The moments are sizes, for each element's outermost atoms, however deep those lie. Each is within a sphere whose radius is about 0.4 of its atom's shortest bond, so a change in that bond at the face changes the value by that alone.", "The cut leaves half of one plane on each side, and a face that ends in a whole plane can have very different values.", "The cut breaks 58.7 Cr–Cr (2.74 to 2.82 Å) and 18.1 Cr–N (1.97 Å) bonds per nm², for the two new faces together.", "The slab is bare and stoichiometric. A learned potential (PET-OMat) chose its cut and starting positions, from which r²SCAN relaxed it. A reconstruction may have been missed, and no other thickness was tried.", "The remaining notes are on the crystal's structure and ground state.", "A real form can lie above another if it is made at high pressure or temperature. DFT can also misrank two forms, as r²SCAN puts rutile above anatase, and hcp Co above bcc.", "r²SCAN can give a metal moments that are too large, or that the real one lacks, and can choose the wrong order.", "r²SCAN puts the magnetic metals Cr, Fe and Co too low in energy beside many of their compounds, so this crystal's energy above the hull may be too high."], "caution": "The crystal's structure or ground state is in some doubt; see the notes after the results.", "values": {"surface_energy_J_per_m2": 2.18, "work_function_eV": 3.78, "tensile_surface_stress_averaged_over_directions_N_per_m": 0.3, "outer_atoms_move_out_from_slab_middle_A": {"Cr": -0.1, "N": 0.12}, "moment_within_spheres_of_topmost_atoms_μB": {"Cr": 2.32}, "their_moment_within_spheres_in_the_crystal_μB": {"Cr": 1.72}}, "measured": ["Measured on Cr2N (P-31m): work function 3.45 eV (film, ion-plasma coating, glow-discharge cleaned, contact potential difference).", "Measured on Cr2N (P-31m): work function 3.45 eV (film, 298 K, ion-plasma coating on steel, glow-discharge cleaned, contact potential difference)."], "structure": {"cell": {"a": 4.852, "c": 4.534}, "sites": [["Cr", "6k", 0.3352, 0, 0.2455], ["N", "1a", 0, 0, 0], ["N", "2d", "1/3", "2/3", 0.5]], "relaxed_in": "r²SCAN", "starting_structure": "a measured one from the Crystallography Open Database", "slab": {"atoms": 72, "thickness_A": 16.7, "surface_cell": {"a": 4.89, "b": 9.07, "gamma": 89.2}}}, "ground_state": {"method": "r²SCAN", "program": "dft", "energy_above_hull_meV_per_atom": 138, "magnetic_order": "antiferromagnetic"}, "notes_on_the_results": {"notes": ["Another cut of this face gives 2.25 J/m².", "The remaining notes are on the crystal's structure and ground state.", "Another structure of this formula, one built by analogy with a form of Mn₂N, in space group Pbcn, lies 11 meV per atom below the crystal.", "In its magnetic order, a distortion strains the crystal by up to 1.1% and shifts atoms by up to 0.08 Å, which is averaged out in the structure that is given."]}, "run_times": {"this_property": ["The learned potential PET-OMat, first guess at the structure, which DFT may not use (18 atoms): 8 s on 4 vCPUs (AMD EPYC).", "The learned potential PET-OMat, screening and relaxations of candidate slabs, 4 runs: from 42 s (at most 96 atoms, 1 face) to 3.4 min (at most 96 atoms, 10 faces) on 16 vCPUs, summing to 7.8 min.", "r²SCAN relaxation in a fixed cell, 6 runs (spin-polarised, cell with vacuum): from 19 min (36 atoms, 64 k-points, 9 steps) to 2.2 h (90 atoms, 18 k-points, 7 steps) on 16 vCPUs (AMD EPYC), summing to 6.0 h.", "r²SCAN single point, 3 runs (spin-polarised, cell with vacuum): from 12 min (72 atoms, 72 k-points) to 51 min (90 atoms, 45 k-points) on 32 vCPUs, summing to 1.7 h.", "r²SCAN single point, 7 runs (spin-polarised): from 59 s (18 atoms, 1,260 k-points) to 33 min (36 atoms, 144 k-points, cell with vacuum) on 16 vCPUs (AMD EPYC), summing to 66 min.", "Together these used 172 vCPU-hours.", "These runs were for 6 cuts of its faces together."]}}